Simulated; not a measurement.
{"formula": "C6H10CuN8O6", "space_group": "P-1", "property": "effective masses", "method": {"name": "r²SCAN+rVV10 without spin–orbit coupling or phonons, as the bare bands' conductivity masses, averaged over each edge's carriers at 300 K", "program": "The DFT code and BoltzTraP2 26.3.1"}, "notes": ["A carrier's mass is the harmonic mean over directions.", "The distance to the next band is the least at one k-point, among the states within 0.1 eV of the edge.", "A density-of-states mass is that of one band with both spins which would hold as many carriers.", "The moments are held in their order, which a real crystal may have lost at 300 K. Another order, even of nearly the same energy, can halve or double a heavy mass.", "Coordinates of k are in the reciprocal axes of the conventional cell.", "The remaining notes are on the crystal's structure and ground state.", "Without a U, the gap in r²SCAN+rVV10 of a compound with moments on an open d shell can be several times too narrow.", "r²SCAN+rVV10 can choose the wrong magnetic order, or give one to a crystal that really has none."], "caution": "Some of these results are doubtful; see the notes after them.", "values": {"electron_mass_mₑ": 32, "electron_masses_by_direction_mₑ": {"at 17° from b": 22, "at 13° from the normal to the ab plane": 39, "at 15° from the normal to the bc plane": 45}, "electron_density_of_states_mass_mₑ": 9.3, "effective_density_of_conduction_states_at_300_K_per_cm3": 7.1e+20, "conduction_bottom_at": "zone-boundary point k = (0, 0, 0.5)", "distance_to_the_next_conduction_band_of_its_spin_eV": 1.78, "distance_to_the_conduction_bottom_of_the_other_spin_eV": 1.86, "hole_mass_mₑ": 25, "hole_masses_by_direction_mₑ": {"at 6° from b": 16, "at 21° from [10−1]": 30, "at 23° from [101]": 47}, "hole_density_of_states_mass_mₑ": 11, "effective_density_of_valence_states_at_300_K_per_cm3": 8.9e+20, "valence_top_at": "zone-boundary point k = (0.5, −0.5, 0)", "distance_to_the_next_valence_band_of_its_spin_eV": 1.4, "distance_to_the_valence_top_of_the_other_spin_eV": 1.25}, "structure": {"cell": {"a": 4.875, "b": 6.698, "c": 9.088, "alpha": 91.75, "beta": 96.91, "gamma": 109.06}, "sites": [["Cu", "1a", 0, 0, 0], ["C", "2i", 0.1068, 0.3029, 0.5325], ["C", "2i", 0.2033, 0.9287, 0.3096], ["C", "2i", 0.2848, 0.2734, 0.788], ["O", "2i", 0.1433, 0.3738, 0.41], ["O", "2i", 0.4465, 0.0588, 0.2989], ["O", "2i", 0.4905, 0.3298, 0.89], ["N", "2i", 0.0204, 0.1305, 0.8037], ["N", "2i", 0.0412, 0.7401, 0.9092], ["N", "2i", 0.1533, 0.8389, 0.4436], ["N", "2i", 0.3203, 0.3574, 0.6515], ["H", "2i", 0.0726, 0.7476, 0.8006], ["H", "2i", 0.1444, 0.3856, 0.0856], ["H", "2i", 0.2153, 0.713, 0.9686], ["H", "2i", 0.3158, 0.8805, 0.5351], ["H", "2i", 0.5212, 0.4635, 0.6367]], "relaxed_in": "r²SCAN+rVV10", "starting_structure": "a measured one from the Crystallography Open Database"}, "ground_state": {"method": "r²SCAN+rVV10", "program": "dft", "energy_above_hull_meV_per_atom": 8, "magnetic_order": "ferromagnetic", "kind_of_order_is_decided_in_this_method": false}, "notes_on_the_results": {"notes": ["The gap of these bands, 1.82 eV, is well under HSE06's, 4.09, but HSE06 can overstate the gaps of such compounds, so either may be the nearer.", "The remaining notes are on the crystal's structure and ground state.", "Its volume ends 6% smaller than in the measured structure from which it began. The calculation leaves out thermal and zero-point expansion.", "The magnetic order is undecided, since the lowest states are too close to rank with confidence.", "The gap depends on the order: in r²SCAN+rVV10 and on the same k-points, another state, with opposed spins and no net moment, has a gap that is 0.07 eV wider."], "on_the_method": {"known_error": "We have no test on magnets or on crystals of molecules or on bands as narrow as its electrons' and holes', whose masses depend strongly on the functional, and whose real carriers often hop as small polarons."}}, "run_times": {"this_property": ["r²SCAN+rVV10 single point with band energies, 5 runs (31 atoms, 160 k-points, spin-polarised): from 26 s (bands at 1 k-point) to 57 s (bands at 320 k-points) on 16 vCPUs (AMD EPYC), summing to 3.4 min.", "BoltzTraP2, band interpolation and Boltzmann transport (31 atoms, 2 bands, 121 irreducible k-points): 2 s on 4 vCPUs (AMD EPYC).", "Together these used 55 vCPU-minutes."]}}